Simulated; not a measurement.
{"formula": "RbLuCuS3", "space_group": "Cmcm", "property": "band gap", "method": {"name": "HSE06, without phonons or spin–orbit coupling", "program": "dft", "known_error": "In our tests on 44 magnetic insulators of 3d metals, HSE06 missed the measured gap, mostly an edge of absorption, by 0.7 eV on average, and was usually too wide."}, "notes": ["Whether the gap is direct is judged in the zone of the magnetic cell, which is twice as large as the crystal's primitive cell and folds its bands.", "The remaining notes are on the crystal's structure and ground state.", "r²SCAN can give a metal moments that are too large, or that the real one lacks, and can choose the wrong order."], "values": {"band_gap_eV": 0.43, "gap_type": "indirect", "least_direct_gap_eV": 0.84, "sizes_of_the_largest_moments_within_atomic_spheres_μB": {"Cu": 0.47, "S": 0.13}}, "structure": {"cell": {"a": 3.886, "b": 14.431, "c": 10.349}, "sites": [["Rb", "4c", 0, 0.2609, 0.25], ["Lu", "4a", 0, 0, 0], ["Cu", "4c", 0, 0.543, 0.25], ["S", "4c", 0, 0.9545, 0.25], ["S", "8f", 0, 0.3801, 0.5577]], "relaxed_in": "r²SCAN", "starting_structure": "a calculated one from the Open Quantum Materials Database"}, "ground_state": {"method": "r²SCAN", "program": "dft", "energy_above_hull_meV_per_atom": 39, "band_gap_eV": 0.0, "magnetic_order": "antiferromagnetic"}, "run_times": {"this_property": ["HSE06 single point with band energies, 2 runs (24 atoms, 24 k-points, spin-polarised): 3.1 min (bands at 4 k-points) and 3.3 min (bands at 8 k-points) on 32 vCPUs (Intel Xeon).", "PBEsol+U single point (24 atoms, 6 k-points, spin-polarised): 26 s on 4 vCPUs (Intel Xeon).", "HSE06 single point (24 atoms, 24 k-points, spin-polarised): 2.4 min on 32 vCPUs (Intel Xeon).", "Together these used 4.7 vCPU-hours."]}}